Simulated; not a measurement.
{"material": "amorphous Ho₀.₇Ti₀.₃O₁.₂N₀.₃ on GaN", "family": "amorphous insulators on GaN and silicon carbide", "design": {"channel": "GaN", "host": "Ho", "guest": "Ti", "share": 0.3, "nitrogen": 0.2}, "what": "band alignment of amorphous Ho₀.₇Ti₀.₃O₁.₂N₀.₃ on GaN(0001)", "method": "The line-up is the mean of 10 stacks in r²SCAN, and the insulator's edges are the median of 6 vibrating cells in dielectric-dependent PBE0. All were quenched with the learned potential PET-MAD. The channel's edges are HSE06's, with spin–orbit coupling. The code is our DFT code, but for the channel's lattice and spin–orbit shift and the permittivity, which are VASP's. The interfaces are abrupt, with no interlayer. A stack has a gap if r²SCAN gives it over 0.3 eV at its one k-point. The others are averaged in, and the barriers are unsound if they are the majority. The optical permittivity is from r²SCAN in VASP.", "check_against_measurements": {"summary": "Barriers for holes were compared with 18 photoemission values from three groups, mostly of simple oxides on GaN. A change of insulator within one group's values was 0.63 eV off, against 1.03 eV for predicting no change, but among the metal oxides alone it was hardly better than predicting no change. Barriers for electrons failed the same check (1.6 eV off, no better than no change), and oxynitrides, the interface's own dipole and the other properties are unchecked.", "properties": {"barrier for holes": {"bar": "missed, with an error in a change of 0.63 eV, where 0.5 was allowed and predicting no change gives 1.03", "least_change_taken_as_resolved": "0.65 eV"}}, "failed": {"barrier for electrons": "an error in a change of 1.63 eV, against a bar of 0.50 and 1.60 for predicting no change"}}, "known_limit": "Against 12 measured cases on GaN and SiC, ten of this method's conduction edges were within about 0.8 eV, as often high as low. MgO's was about 3 eV too low, and that of an oxide of Al and Ti 1.5 eV too high. So a change in the barrier for electrons between insulators was no better than predicting none. Where our DFT code holds a lanthanide's 4f shell in the core, it uses pslibrary's PAW files with an added f projector. That projector was set by agreement with VASP, so a repeat in VASP isn't wholly independent.", "caveats": ["The learned potential treated Ho as Y. DFT has Ho with its 4f shell in the core, so the edges leave out any 4f levels.", "By our own rule, a cell is partly crystallised if its cations' strongest Bragg peak is over half a perfect crystal's. Glassy ones have 0.15 to 0.4 of it, and some lie between.", "The hybrid's gaps of these glasses can miss those of real films by about 2 eV either way. Silica's is 9.9 eV against a measured 8.9 (Afanas'ev and Stesmans, 2000), and MgO's barriers on GaN are 2.3 eV for holes and 0.1 for electrons, against a measured 1.2 and 2.8 (Supardan and colleagues, 2019)."], "percent_of_stacks_with_a_gap": 90.0, "channel_gap_ev": 3.154, "values": {"electron_barrier_ev": 0.965, "hole_barrier_ev": 0.167, "insulator_gap_ev": 4.286, "density_g_cm3": 7.245, "optical_permittivity": 4.579}, "standard_errors_of_sampling": {"electron_barrier_ev": 0.109, "hole_barrier_ev": 0.126, "insulator_gap_ev": 0.081, "density_g_cm3": 0.037, "optical_permittivity": 0.047}, "partly_crystallised_but_counted_with_the_rest": {"stacks": "0 of 10", "cells_of_the_glass": "0 of 6"}, "definitions": "The barrier for holes is the channel's valence edge less the insulator's, and that for electrons is the insulator's conduction edge less the channel's. By our own rule, the glass's valence edge passes over one filled level for every 20 anions, which in oxides usually puts it 0.2 to 0.7 eV under the highest, and with nitrogen can put it further. Its conduction edge passes over up to as many empty levels that are spread over fewer than ten atoms.", "run_times": ["r²SCAN and HSE06 on the channel's crystal in our DFT code (4 atoms): 11 s on 16 vCPUs (Intel Xeon).", "melt, quench and vibrations of the glass with PET-MAD, 6 runs (100 atoms): 1,833 to 1,997 s each on 4 vCPUs (AMD EPYC).", "r²SCAN relaxation of the glass in our DFT code, 6 runs (100 atoms): 248 to 917 s each on 16 vCPUs (AMD EPYC, Intel Xeon).", "levels of the glass in our DFT code, once with HSE06 and twice with dielectric-dependent PBE0, 6 runs (100 atoms): 270 to 608 s each on 16 vCPUs (AMD EPYC, Intel Xeon).", "melt and quench of the insulator on the channel with PET-MAD, 10 runs (284 atoms): 1,240 to 1,895 s each on 16 vCPUs (AMD EPYC).", "r²SCAN relaxation of the stack in our DFT code, 10 runs (374 atoms): 400 to 1,281 s each on 16 vCPUs (AMD EPYC, Intel Xeon)."]}